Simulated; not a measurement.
{"formula": "Rh2AuZn3", "space_group": "Cmmm", "property": "orbital make-up of the electronic states", "method": {"name": "r²SCAN, with Löwdin's projections of the states", "program": "our DFT code", "known_error": "In our tests on 61 crystals, our DFT code and VASP agreed within 0.05 eV on a centre and 1 point on a share nine times in ten, but another choice of orbitals often changes a share by 10 to 60% of itself, and typically moves a centre by 0.1 eV, or by 0.3 for an early metal's d and 0.7 for a metal's p."}, "notes": ["Our DFT code projects the states on free atoms' orbitals, made orthogonal by Löwdin's method, and our own script averages over energy, so counts and shares are approximate.", "A shell's centre is the mean energy of the middle 80% of its filled states, over all its element's atoms, and its marks are the means around their 10% and 90% points. Its count includes its share of the bonds, so a formally empty shell has one too.", "In our tests against measurement (in arXiv:1505.05245 and arXiv:2007.11150), r²SCAN put the d states of Zn and Cd 1.6 to 3.2 eV too high.", "Energies are from the Fermi level, and states are counted down to −12 eV, or −17 for Zn 3d. A shell may have gaps between its marks, so its centre is a mean and needn't be a level. Weight in a distant band can pull a mark far out, and the centre too.", "Densities of states are of both spins, and are converged to about 5%, except beside narrow peaks and in dips. Those at the Fermi level are averaged over about 0.1 eV, so beside a steep edge they take in its tail.", "These states are calculated without spin–orbit coupling, which would split Au 5d."], "caution": "Some of these results are doubtful; see the notes after them.", "values": {"filled_shells": {"Rh 4d": {"electrons_per_atom": 8.8, "centre_eV": -2.16, "lower_mark_eV": -4.9, "upper_mark_eV": -0.9}, "Au 5d": {"electrons_per_atom": 9.8, "centre_eV": -5.23, "lower_mark_eV": -7.4, "upper_mark_eV": -3.1}, "Zn 3d": {"electrons_per_atom": 10.0, "centre_eV": -7.2, "lower_mark_eV": -7.7, "upper_mark_eV": -6.2}}, "states_at_the_fermi_level_per_eV_per_atom": 0.17, "mean_states_per_eV_per_atom_in_ranges_from_the_fermi_level": {"−1.5 to 0 eV": 0.76, "−0.3 to 0 eV": 0.23, "0 to 0.3 eV": 0.17, "0 to 1.5 eV": 0.31}, "shares_at_the_fermi_level_percent": {"Rh 4d": 52, "Zn 3d": 2, "Au 5d": 2, "the rest": 43}, "states_at_the_fermi_level_per_eV_per_atom_of_its_element": {"Rh 4d": 0.27, "Au 5d": 0.022, "Zn 3d": 0.008}}, "structure": {"cell": {"a": 4.2, "b": 12.633, "c": 3.153}, "sites": [["Rh", "4i", 0, 0.3384, 0], ["Au", "2a", 0, 0, 0], ["Zn", "2c", 0.5, 0, 0.5], ["Zn", "4j", 0, 0.1761, 0.5]], "relaxed_in": "r²SCAN", "starting_structure": "a guess, made by putting other elements into another crystal's structure, and relaxing or resizing it with learned potentials"}, "ground_state": {"method": "r²SCAN", "program": "our DFT code", "energy_above_hull_meV_per_atom": 0, "magnetic_order": "none"}, "notes_on_the_results": {"notes": ["Within 1.5 eV of the Fermi level the density of states, per eV and atom and averaged over about 0.1 eV, is highest (1.47) at −1.45 eV. It stays above half of that from −2.88 to −0.78 eV, which reaches beyond those 1.5 eV. Within 1.5 eV of the Fermi level it is lowest (0.16) at +0.10 eV.", "The rest of the states lies in shells that aren't named, such as most elements' outer s, or in no orbital, as between the atoms. At the Fermi level it is so large that the named shells are a poor description. Most metals' empty p shells aren't projected on, so their neighbours' counts and shares take in part of that weight.", "The remaining notes are on the crystal's structure and ground state.", "Learned potentials relaxed some other structures of this formula and put them higher, and DFT didn't calculate them, so one may still be lower."]}, "run_times": {"this_property": ["Our DFT code, r²SCAN single point with density of states (6 atoms, 891 k-points, 6,069-point k-mesh for the density of states): 20 s on 16 vCPUs (AMD EPYC)."]}}